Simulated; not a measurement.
{"formula": "Ti6CN5", "space_group": "C2/m", "property": "plasma frequency and Fermi velocity", "method": {"name": "r²SCAN", "program": "The DFT code and BoltzTraP2 26.3.1", "known_error": "In our tests on 28 metals, its plasma frequencies missed the measured ones by 13% in the median and were mostly too high, most of all in the magnets Fe and FeSn, at 1.7 and 2.6 times the measured."}, "notes": ["BoltzTraP2 interpolated the bands from 3757 irreducible k-points. The sums over the Fermi surface are at 300 K, without spin–orbit coupling. The plasma frequency is Drude's, unscreened. All electrons are taken to have one mean free path λ, which isn't calculated. Correlations that make electrons heavier are left out."], "structure": {"cell": {"a": 5.203, "b": 9.013, "c": 5.206, "beta": 109.52}, "sites": [["Ti", "4i", 0.2461, 0, 0.7578], ["Ti", "8j", 0.2459, 0.1641, 0.2498], ["C", "2a", 0, 0, 0], ["N", "2d", 0, 0.5, 0.5], ["N", "4g", 0, 0.3331, 0], ["N", "4h", 0, 0.1661, 0.5]], "relaxed_in": "r²SCAN", "starting_structure": "a calculated one from the Alexandria database"}, "values": {"plasma_frequency_eV": 5.29, "rms_fermi_velocity_1e5_m_per_s": 5.5, "resistivity_times_mean_free_path_1e-16_ohm_m2": 10.2, "lowest_plasma_frequency_eV": 4.33, "highest_plasma_frequency_eV": 5.86, "resistivity_times_mean_free_path_along_best_axis_1e-16_ohm_m2": 8.5, "resistivity_times_mean_free_path_along_worst_axis_1e-16_ohm_m2": 14.2}, "ground_state": {"method": "r²SCAN", "program": "dft", "energy_above_hull_meV_per_atom": 0, "magnetic_order": "none"}, "notes_on_the_results": {"notes": ["The plasma frequency is 5.86 eV at 35° from the normal to the bc plane, 5.56 along b and 4.33 at 35° from c, with a root mean square of 5.29.", "The resistivity times λ is 8.50 × 10⁻¹⁶ Ω m² at 34° from the normal to the ab plane, 9.40 along b and 14.2 at 34° from a, with a harmonic mean of 10.2."]}, "run_times": {"this_property": ["r²SCAN single point with band energies, 9 runs (12 atoms, 448 k-points): from 7 s (bands at 320 k-points) to 29 s (bands at 1,252 k-points) on 16 vCPUs, summing to 2.5 min.", "BoltzTraP2, band interpolation and Boltzmann transport, 3 runs (12 atoms, 6 bands): from 9 s (183 irreducible k-points) to 13 s (1,241 irreducible k-points) on 4 vCPUs (AMD EPYC), summing to 33 s.", "BoltzTraP2, band interpolation and Boltzmann transport (12 atoms, 6 bands, 3,757 irreducible k-points): 36 s on 32 vCPUs (AMD EPYC).", "Together these used 62 vCPU-minutes."]}}